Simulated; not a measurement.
{"formula": "PrAuSn", "space_group": "P6_3mc", "property": "electric field gradients and quadrupole couplings", "method": {"name": "r²SCAN", "program": "our DFT code", "known_error": "These runs use's own PAW data, which differ from the ground state's."}, "notes": ["The gradients are for atoms at rest. Vzz is the tensor's principal value of largest size. A coupling is the size of eQVzz/h, for the isotope's tabulated quadrupole moment Q (Stone, IAEA, INDC(NDS)-0833, 2021).", "Spin–orbit coupling is left out, which can move the gradients at and beside Au and Sn. In our tests it moved some heavy elements' by next to nothing, and Bi's in Bi₂Se₃ by over half.", "In our tests on five metals of lanthanides with 4f in the core, each relaxed in both codes, our DFT code's and VASP's gradients at atoms other than the lanthanide and Pt differed by up to a quarter, and small ones and their asymmetries by more.", "Any hyperfine field from the 4f moments of Pr is left out.", "The remaining notes are on the crystal's structure and ground state.", "A real form can lie above another if it is made at high pressure or temperature. DFT can also misrank two forms, as r²SCAN puts rutile above anatase, and hcp Co above bcc.", "Pr is calculated as trivalent, with its 4f electrons held in the core, so their moment and levels are left out. Its PAW file is pslibrary's, regenerated with an added f projector that was set by agreement with VASP.", "The ground state's values with spin–orbit coupling are our DFT code's without it, plus the changes that VASP finds in r²SCAN, since our DFT code can't add it with our PAW files that hold 4f electrons in the core."], "caution": "Some of these results are doubtful; see the notes after them.", "structure": {"cell": {"a": 4.756, "c": 7.803}, "sites": [["Pr", "2a", 0, 0, 0], ["Au", "2b", "1/3", "2/3", 0.188], ["Sn", "2b", "1/3", "2/3", 0.7751]], "relaxed_in": "r²SCAN", "starting_structure": "a calculated one from the Materials Project"}, "values": {"sites": {"Pr": {"Vzz_1e21_V_per_m2": null}, "Au": {"Vzz_1e21_V_per_m2": 10.9, "asymmetry": 0.0, "Vzz_axis": "along c", "isotope": "197Au", "quadrupole_coupling_size_MHz": 145, "highest_NQR_line_MHz": 72.3}, "Sn": {"Vzz_1e21_V_per_m2": 7.83, "asymmetry": 0.0}}}, "ground_state": {"method": "r²SCAN", "program": "our DFT code", "energy_above_hull_meV_per_atom": 14, "magnetic_order_without_4f_moments": "none"}, "notes_on_the_results": {"notes": ["In 10²¹ V/m², Vzz comes out as +0.29 (asymmetry 0.00) at Pr. That isn't given as a value, since the 4f electrons are frozen as a round shell, which leaves out their own gradient.", "By Löwdin's projections in our DFT code, Au's d orbitals hold 9.61 electrons, and dxy + dx²−y² − (dxz + dyz)/2 − dz² is −0.06, with z along the axis of Vzz. These counts move charge from anions to cations, so they compare only between sites with like neighbours, and to about 0.03 electron. A positive imbalance makes Vzz more positive, but uneven p orbitals, which aren't counted, often outweigh it.", "The gradient at Au is less sure than the known error says. Those of linear gold(I) were 11 to 38% too small, and those of square-planar gold(III) up to 1.9 mm/s off, most of all where the measured one is near zero.", "At Sn, a coarser mesh of k-points may change the gradient by up to a quarter, or by 0.04 × 10²¹ V/m² where it is small.", "The remaining notes are on the crystal's structure and ground state.", "The crystal lies 14 meV per atom above another structure of this formula, one built by analogy with a form of SmAuSn, in space group F-43m."]}, "run_times": {"this_property": ["Our DFT code, r²SCAN single point with electric field gradients (6 atoms, 3,179 k-points): 2.5 min on 4 vCPUs (Intel Xeon).", "Our DFT code, r²SCAN single point with electric field gradients on a coarser k-mesh as a check (6 atoms, 1,568 k-points): 36 s on 4 vCPUs (Intel Xeon).", "Our DFT code, r²SCAN single point (6 atoms, 847 k-points): 18 s on 4 vCPUs (AMD EPYC).", "Together these used 14 vCPU-minutes."]}}